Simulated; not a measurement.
{"formula": "C26H24Cl2CoN4O8", "space_group": "P-1", "property": "Bader charges", "method": {"name": "r²SCAN+rVV10, with Bader's analysis of the density", "program": "our DFT code", "known_error": "In our tests on over 100 crystals, our DFT code's and VASP's mean charges of an element differed by 0.01 e in the median, and by about 0.3 e at most, in perchlorates, where our DFT code's match a calculation with all the electrons."}, "notes": ["Sites are numbered by element in the order of the structure's list, and are given only where an element's atoms differ by 0.05 e or more.", "A Bader charge is not an oxidation state: in a salt it's usually smaller, and in an alloy it also counts how the atoms share the space.", "Our own script averages the atoms' charges, and gives any maximum of the density on a bond between two like atoms of a non-metal or metalloid to those atoms.", "The remaining notes are on the crystal's structure and ground state.", "Without a U, the gap in r²SCAN+rVV10 of a compound with moments on an open d shell can be several times too narrow.", "r²SCAN+rVV10 can choose the wrong magnetic order, or give one to a crystal that really has none."], "caution": "The crystal's structure or ground state is in some doubt; see the notes after the results.", "values": {"mean_charges_e": {"N": -1.34, "H": 0.25, "Co": 1.43, "C": 0.33, "O": -1.26, "Cl": -0.26}, "charges_of_unlike_sites_e": {"H1": 0.09, "H2": 0.09, "H3": 0.07, "H4": 0.64, "H5": 0.13, "H6": 0.09, "H7": 0.11, "H8": 0.49, "H9": 0.62, "H10": 0.09, "H11": 0.5, "H12": 0.12, "C1": -0.04, "C2": 1.7, "C3": -0.03, "C4": 0.56, "C5": 0.53, "C6": -0.01, "C7": -0.02, "C8": -0.03, "C9": 0.01, "C10": 1.55, "C11": -0.02, "C12": 0.02, "C13": 0.01}, "mean_basin_volumes_Å3": {"N": 15.0, "H": 4.7, "Co": 9.1, "C": 9.8, "O": 16.6, "Cl": 32.8}}, "structure": {"cell": {"a": 7.601, "b": 9.771, "c": 9.684, "alpha": 77.49, "beta": 85.01, "gamma": 71.04}, "sites": [["N", "2i", 0.0059, 0.783, 0.0859], ["N", "2i", 0.3407, 0.5604, 0.8535], ["H", "2i", 0.0108, 0.6087, 0.7462], ["H", "2i", 0.0442, 0.8159, 0.4886], ["H", "2i", 0.1492, 0.2657, 0.6509], ["H", "2i", 0.2331, 0.8946, 0.8318], ["H", "2i", 0.2509, 0.1755, 0.9981], ["H", "2i", 0.2595, 0.4673, 0.29], ["H", "2i", 0.2604, 0.7235, 0.1789], ["H", "2i", 0.2433, 0.6431, 0.7922], ["H", "2i", 0.3677, 0.8439, 0.9615], ["H", "2i", 0.4155, 0.0639, 0.2246], ["H", "2i", 0.4388, 0.5906, 0.8945], ["H", "2i", 0.3944, 0.8478, 0.6391], ["Co", "1a", 0, 0, 0], ["C", "2i", 0.0081, 0.4985, 0.7942], ["C", "2i", 0.0493, 0.0877, 0.2668], ["C", "2i", 0.0984, 0.1764, 0.4792], ["C", "2i", 0.1401, 0.2576, 0.9343], ["C", "2i", 0.1458, 0.6849, 0.165], ["C", "2i", 0.1439, 0.5434, 0.2267], ["C", "2i", 0.1536, 0.3971, 0.8767], ["C", "2i", 0.1725, 0.1211, 0.3578], ["C", "2i", 0.2048, 0.2234, 0.5566], ["C", "2i", 0.3209, 0.4298, 0.9121], ["C", "2i", 0.3562, 0.1102, 0.3165], ["C", "2i", 0.3846, 0.2175, 0.5096], ["C", "2i", 0.4629, 0.1599, 0.3913], ["O", "2i", 0.1229, 0.0024, 0.1817], ["O", "2i", 0.1235, 0.8476, 0.7229], ["O", "2i", 0.271, 0.9281, 0.9119], ["O", "2i", 0.4358, 0.336, 0.9969], ["Cl", "2i", 0.4851, 0.7153, 0.399]], "relaxed_in": "r²SCAN+rVV10", "starting_structure": "a measured one from the Crystallography Open Database"}, "ground_state": {"method": "r²SCAN+rVV10", "program": "our DFT code", "energy_above_hull_meV_per_atom": 211, "magnetic_order": "ferromagnetic", "kind_of_order_is_decided_in_this_method": false}, "notes_on_the_results": {"notes": ["The basins leave out 4% of the cell, where the density is under 0.001 electrons per bohr³.", "The remaining notes are on the crystal's structure and ground state.", "Its volume ends 6% smaller than in the measured structure from which it began. The calculation leaves out thermal and zero-point expansion.", "The magnetic order is undecided, since the lowest states are too close to rank with confidence. The spins lie 7.6 Å or more apart and hardly couple, so they would be paramagnetic at all but the lowest temperatures.", "With one of its ions in another spin state, the crystal lies about as low, and the real one may be in that state."]}, "run_times": {"this_property": ["Our DFT code, r²SCAN+rVV10 single point with Bader charges (65 atoms, 60 k-points, spin-polarised): 2.5 min on 16 vCPUs (Intel Xeon)."]}}